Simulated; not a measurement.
{"formula": "MgCu6Si2", "space_group": "P4/mmm", "property": "relaxed structure and formation energy", "method": {"name": "r²SCAN", "program": "dft", "known_error": "On alloys and other crystals with few anions or none in our tests, it missed measured formation enthalpies by 0.05 eV per atom and volumes by 1.5% on average. Its competing phases and elements may have used any of our builds. Put on one zero, their energies agreed within 0.13 meV per atom in nine of ten, but about one magnetic run in fifty ended in another state."}, "notes": ["A learned potential took the relaxation's first steps, and DFT finished it. No distortion of lower symmetry was looked for, except any that an order of spins or orbitals brings, so the crystal may be unstable against one.", "The hull is built from a list of measured and predicted phases of these elements, in the same method. Most of those were relaxed by a learned potential and then loosely by DFT, which in a few left the potential's cell as it was.", "In our tests the cohesive energies of 22 transition metals missed by 0.4 eV per atom on average, and a compound carries its elements' errors in proportion.", "The states at the Fermi level are averaged over about 0.1 eV.", "A label such as Cu1 counts that element's sites, in the structure's order.", "The formation energy is relative to hcp Mg, fcc Cu and diamond Si.", "Our list of phases has no other structure of this formula, so none was compared."], "structure": {"cell": {"a": 3.966, "c": 7.694}, "sites": [["Mg", "1a", 0, 0, 0], ["Cu", "1b", 0, 0, 0.5], ["Cu", "1d", 0.5, 0.5, 0.5], ["Cu", "4i", 0, 0.5, 0.304], ["Si", "2h", 0.5, 0.5, 0.1493]], "relaxed_in": "r²SCAN", "before_relaxation": {"source": "a calculated one from the Alexandria database", "space_group": "P4/mmm", "cell": {"a": 4.035, "c": 7.682}, "sites": [["Mg", "1a", 0, 0, 0], ["Cu", "1b", 0, 0, 0.5], ["Cu", "1d", 0.5, 0.5, 0.5], ["Cu", "4i", 0, 0.5, 0.3019], ["Si", "2h", 0.5, 0.5, 0.1498]]}}, "values": {"formation_energy_eV_per_atom": -0.031, "energy_above_hull_meV_per_atom": 107, "cohesive_energy_eV_per_atom": 3.85, "band_gap_eV": 0.0, "states_at_fermi_level_per_eV_per_atom": 0.29, "unenhanced_sommerfeld_coefficient_mJ_per_K2_per_mol_of_atoms": 0.67, "density_g_per_cm3": 6.34, "volume_Å3_per_atom": 13.45, "magnetic_order": "none", "dimensions_of_bonding": 3, "is_polar": false, "nearest_neighbours_Å": {"Si–Si": 2.3, "Cu–Si": 2.31, "Cu–Cu": 2.49, "Mg–Si": 3.03}, "neighbours": {"Mg": "8 Si at 3.03 Å and 8 Cu at 3.07 Å", "Cu1": "12 Cu (8 at 2.49 and 4 at 2.80 Å) [distorted cuboctahedron]", "Cu2": "12 Cu (8 at 2.49 and 4 at 2.80 Å) and 2 Si at 2.70 Å", "Cu3": "2 Si at 2.31 Å, 9 Cu (4 at 2.49, 4 at 2.80 and 1 at 3.02 Å) and 2 Mg at 3.07 Å", "Si": "1 Si at 2.30 Å, 5 Cu (4 at 2.31 and 1 at 2.70 Å) and 4 Mg at 3.03 Å"}, "shortest_distances_of_other_pairs_Å": {"Mg–Mg": 3.97}, "lowest_mixture_of_other_formulas": [{"formula": "Mg6Cu16Si7", "space_group": "Fm-3m", "share_of_atoms": 0.537, "formation_energy_eV_per_atom": -0.187, "structure_is_from": "the Materials Project"}, {"formula": "Cu4Si", "space_group": "P2_13", "share_of_atoms": 0.463, "formation_energy_eV_per_atom": -0.081, "structure_is_from": "our own calculations"}], "energy_above_that_mixture_meV_per_atom": 107}, "notes_on_the_results": {"notes": ["No lower state came from starting with parallel spins."]}, "run_times": {"relaxation_and_ground_state": ["The learned potential PET-MAD, first guess at the structure, which DFT may not use (9 atoms): 13 s on 4 vCPUs (Intel Xeon).", "r²SCAN single point, 5 runs (9 atoms): from 8 s (294 k-points, light settings) to 17 s (810 k-points) on 4 vCPUs (Intel Xeon), summing to 59 s.", "r²SCAN relaxation (9 atoms, 294 k-points, 5 steps): 19 s on 4 vCPUs (Intel Xeon).", "r²SCAN relaxation (9 atoms, 810 k-points, 5 steps): 14 s on 16 vCPUs (Intel Xeon).", "r²SCAN single point with band energies (9 atoms, 384 k-points, bands at 186 k-points): 9 s on 16 vCPUs (Intel Xeon).", "Together these used 12 vCPU-minutes."]}}